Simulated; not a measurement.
{"step": "CH* + O* → OH* + C*", "face": "Ru(10-11)", "about": "Part of a network of reactions for the thermal atomic layer deposition of Ru on itself. The slab was cut from the crystal at rev-vdW-DF2's lattice (a = 2.711, c = 4.276 Å), and is 6.5 Å thick, with its lowest 50% of atoms held. In rev-vdW-DF2 its surface energy is 10% above that of the lowest face that was tried, (0001). In rev-vdW-DF2's tests of this slab with Cl, CO and an adatom, a finer k-mesh than the energies' moved an energy of adsorption by up to 0.02 eV (1.0%), a wider cell (where the site was the same) by 0.008 eV (0.4%), and more held layers by 0.09 eV (4.8%), where the percentages are of those energies' mean size.", "method": "Plane-wave PAW DFT in our DFT code. rev-vdW-DF2 made the structures and vibrations, from starts that learned potentials proposed, and r²SCAN+rVV10, optB88-vdW and RPBE are single points on those structures. optB88-vdW is close kin to rev-vdW-DF2, so their agreement shows little, and RPBE has no dispersion, so it binds large fragments too weakly. A star marks what is adsorbed. Each fragment is alone in its cell on a clean face, where a film that grows is crowded and rough. Energies are electronic, with no zero-point energy unless they say so. The slab is Ru56, with its lowest 28 atoms held, in a cell of 0.93 nm² by 22.5 Å, with a dipole correction. Its k-mesh is 2×2 shifted for structures and 3×3 for energies, which are extrapolated from a Gaussian smearing of 0.2 eV. Each energy had a search for lower electronic states. rev-vdW-DF2's also tested for a magnet, and the other methods have spin only where it found one. Wavenumbers are with the slab held still, so by the reduced mass the stretch of a bond to one of its atoms is too low, by up to about half where that atom is much the lighter. Reactants and products are each at their lowest found, and apart, from runs that aren't among those timed here. Atoms count as bonded within 1.22 times the sum of their covalent radii plus 0.1 Å, and hollows of different stacking aren't told apart.", "search": "The learned potential PET-MAD began 18 scans and 40 guesses with the bonds half made, and refined the lowest, which it also tried at 24 other places. Another learned potential climbed from 32 copies of the lowest tops. DFT tried 3 of the lowest paths, and a lower one may exist. Moves between sites and conformers are taken to be faster than the step. One calculator jumped between all these structures, which is the likely cause of any warning on its trajectory's energy.", "known_errors": ["Against 15 barriers of small molecules on Ru, Rh, Ir and NiAl, derived from measurements (three are those of functionals that match molecular beams, one of them RPBE), the mean absolute error was 0.41 eV (46% of the mean size) in rev-vdW-DF2, 0.50 (55%) in r²SCAN+rVV10, 0.35 (39%) in optB88-vdW and 0.16 (18%) in RPBE. On average rev-vdW-DF2 put the 7 from the gas 0.56 eV (77%) too low, the 5 splittings on the surface 0.29 eV (31%) too low and the 3 recombinations 0.28 eV (22%) too high. In rev-vdW-DF2, 29 differences between them of over 0.2 eV (0.87 on average) were 58% off, and 86% had the right sign. So rev-vdW-DF2 missed our pass mark (0.2 eV and 25%, with differences under 50% off and 85% right in sign). RPBE met it. Trends between faces are barely tested. No measured case had a halogen, a precursor or a large ligand, or was on Mo or a silicide.", "A random 162 steps were searched again on PET-MAD alone, about three times as hard and from another seed. In rev-vdW-DF2 its top was over 0.1 eV lower (about 14% of a typical barrier) in 24, and that much higher in 11. Only 10 of the lower ones were converged saddles that lead to the products, and those were at most 0.5 eV lower.", "As a test of the program alone, VASP made r²SCAN+rVV10 single points on the same structures for 1099 steps of smaller fragments without spin. Its barriers differed from our DFT code's by a mean 0.004 eV (0.6% of their mean size), and by at most 0.03."], "outcome": "The top is a saddle that was converged on DFT's forces, with a negative curvature along its mode. DFT relaxations from its two sides gave the structures before and after it. Those could stop at 0.05 eV/Å, so either may be a shelf and no true minimum.", "top_above_the_reactants_eV": {"rev-vdW-DF2": 1.87, "r²SCAN+rVV10": 1.95, "optB88-vdW": 1.93, "RPBE": 1.91, "range": "0.08 eV, 4% of their mean size (0.08 eV without RPBE)"}, "reaction_energy_eV": {"rev-vdW-DF2": 0.47, "r²SCAN+rVV10": 0.38, "optB88-vdW": 0.52, "RPBE": 0.57, "range": "0.19 eV, 39% of their mean size (0.14 eV without RPBE)", "signs": "agree"}, "rates": {"about": "By transition-state theory, at kT/h over the highest in free energy of the top and the two sides, with no tunnelling, diffusion or count of equivalent paths. Where two fragments meet, a constant is per site, and is to be multiplied by both coverages. The adsorbate's atoms vibrate harmonically on a rigid slab, with imaginary modes and those under 50 cm⁻¹ raised to that, which understates the entropy of what is loosely bound.", "°C": [200, 300, 400], "forward": {"rev-vdW-DF2_zero_point_change_to_the_top_eV": -0.15, "rev-vdW-DF2_prefactor_over_the_top_at_300_°C_per_s": "1.4e+13", "log10_rate_constant_per_s": {"rev-vdW-DF2": [-5.2, -2.0, 0.3], "r²SCAN+rVV10": [-6.1, -2.7, -0.3], "optB88-vdW": [-5.9, -2.5, -0.1], "RPBE": [-5.6, -2.3, 0.1], "range": [0.9, 0.7, 0.6], "range_without_RPBE": [0.9, 0.7, 0.6]}}, "backward": {"rev-vdW-DF2_zero_point_change_to_the_top_eV": -0.16, "rev-vdW-DF2_prefactor_over_the_top_at_300_°C_per_s": "6.8e+12", "log10_rate_constant_per_s": {"rev-vdW-DF2": [-0.4, 2.0, 3.6], "r²SCAN+rVV10": [-2.2, 0.5, 2.3], "optB88-vdW": [-0.5, 1.9, 3.5], "RPBE": [0.2, 2.5, 4.0], "range": [2.4, 2.0, 1.7], "range_without_RPBE": [1.8, 1.5, 1.3]}}}, "in_rev-vdW-DF2": {"apart": {"CH*": "C to 4 Ru", "O*": "O to 3 Ru", "C*": "C to 5 Ru", "OH*": "O to 3 Ru"}, "along_the_path": {"before": {"eV_against_the_top_on_the_structures_mesh": -1.78, "parting_C1–H2_Å": 1.11, "forming_H2–O3_Å": 3.03, "bonded": "C to 4 Ru; O to 3 Ru"}, "top": {"eV_against_the_top_on_the_structures_mesh": 0.0, "parting_C1–H2_Å": 1.45, "forming_H2–O3_Å": 1.33, "bonded": "C to 4 Ru; O to 2 Ru"}, "after": {"eV_against_the_top_on_the_structures_mesh": -1.23, "parting_C1–H2_Å": 3.48, "forming_H2–O3_Å": 0.97, "bonded": "C to 5 Ru; O to 3 Ru"}}, "at_the_top": {"bonds_to_the_slab_Å": {"C1–Ru(s)": [2.07, 2.08, 2.08, 2.17], "O3–Ru(s)": [2.02, 2.07]}, "bader_charge_e": -1.32, "bader_charges_e": {"C1": -0.82, "H2": 0.39, "O3": -0.9}, "work_function_eV": {"clean": 5.2, "with_it": 5.35}, "d_band_centre_of_the_bonded_atoms_when_clean_eV": -1.38, "largest_move_of_a_slab_atom_Å": 0.08, "wavenumbers_cm-1": "1765i 200 294 403 420 468 518 859 1232", "structure_Å": "C1 0.00 0.00 0.74; H2 1.16 -0.36 1.53; O3 2.32 -1.02 1.42; Ru(s) 1.26 -1.42 -0.31; Ru(s) 1.22 1.35 -0.25; Ru(s) -1.42 1.34 0.04; Ru(s) -1.38 -1.39 0.06; Ru(s) 3.46 -0.04 0.07"}}, "run_times": ["a search for a fragment's poses with the learned potential PET-MAD (58 atoms): 87 s on 16 vCPUs (Intel Xeon).", "a search for a step's saddles with the learned potential PET-MAD (59 atoms): 1,070 s on 16 vCPUs (AMD EPYC).", "rev-vdW-DF2 search for a saddle and its ends in our DFT code, with the learned potential PET-MAD choosing the steps, 2 runs (59 atoms): 522 to 656 s each on 16 vCPUs (AMD EPYC, Intel Xeon).", "rev-vdW-DF2 relaxation of a slab in our DFT code (56 atoms): 27 s on 16 vCPUs (AMD EPYC).", "rev-vdW-DF2 single point on a slab in our DFT code, with a search for lower electronic states, 3 runs (56 to 59 atoms): 19 to 232 s each on 16 vCPUs (AMD EPYC, Intel Xeon).", "r²SCAN+rVV10 single point on a slab in our DFT code, with a search for lower electronic states, 2 runs (56 to 59 atoms): 132 to 134 s each on 16 vCPUs (AMD EPYC).", "optB88-vdW single point on a slab in our DFT code, with a search for lower electronic states, 2 runs (56 to 59 atoms): 37 to 45 s each on 16 vCPUs (AMD EPYC).", "RPBE single point on a slab in our DFT code, with a search for lower electronic states, 2 runs (56 to 59 atoms): 28 to 65 s each on 16 vCPUs (AMD EPYC, Intel Xeon).", "searches for saddles and their ends with a learned potential, and not DFT (59 atoms): 8 s on one shared H100.", "rev-vdW-DF2 force constants of an adsorbate by finite differences in our DFT code (59 atoms): 290 s on 16 vCPUs (Intel Xeon)."]}